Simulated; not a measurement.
{"material": "amorphous Sn₃₇Zn₃₄Si₂₉ oxide", "family": "amorphous oxide semiconductors", "design": {"base": "Zn", "second": "Sn", "second_percent": 37, "third": "Si", "third_percent": 29, "fourth": null, "fourth_percent": 0}, "nominal_atomic_percent": {"O": 62.41, "Si": 10.9, "Sn": 13.91, "Zn": 12.78}, "method": "One cell of this glass, which learned potentials quenched from the melt and DFT then relaxed. One cell's values scatter about the glass's. Springs kept the hot anions from pairing. So fast a quench leaves more disorder than a real glass has, and the composition may really crystallise or unmix. VASP then calculated the cells in r²SCAN+rVV10 at one k-point, without spin. A cell counts as relaxed if no force is over 0.15 eV/Å. A learned potential proposes how the ions follow a strain or a field, and directions in which it slides are pinned. That can leave one cell's modulus a fifth too high. The moduli are Voigt's averages, an upper bound. Neighbours are counted within 1.32 times the cation's usual distance to its three nearest anions, and their means are over the cations. The mean bond length averages each kind of bond's median. The formation energy is from the elements' crystals and molecules, whose runs had their own cutoff and k-meshes, with no correction. The electrons' responses are plain r²SCAN's. The spectrum is of independent electrons on a finer mesh, with the empty bands raised by HSE06's shift. Tauc's line is fitted where α is 30,000 to 200,000 per cm, and no gap is given where it ends well below the cells' lowest transitions. The index is at 633 nm, from ε∞ in a finite field, with that spectrum's dispersion.", "check_against_measurements": {"summary": "Against measurements on dense films and bulk glasses of oxides and oxynitrides, this method's mean error, and its root-mean-square error in a change, were: density 1% low and 5% (45 cases); Young's modulus 18% low and 21% (29 cases); index 1% high and 3% (34 cases); dielectric constant κ 3% low and 37% (76 cases); Tauc gap 13% low and 23% (31 cases, and 1 with no value). Over amorphous materials of all sorts, they were 1% high and 2% for 50 bond lengths, and 1% high and 13% for 53 coordination numbers. No formation energy or thermal conductivity was compared.", "properties": {"density": {"bar": "met", "least_change_taken_as_resolved": "12%"}, "Young's modulus": {"bar": "missed, with an error in a change of 21% (23% among films), against a bar of 11% and 64% for predicting no change", "least_change_taken_as_resolved": "26%"}, "refractive index": {"bar": "missed, with an error in a change of 4.1% among films, against a bar of 3.5% and 19% for predicting no change", "least_change_taken_as_resolved": "7%"}, "dielectric constant κ": {"bar": "missed, with an error in a change of 37% (45% among films), against a bar of 15% and 90% for predicting no change", "least_change_taken_as_resolved": "57%"}, "mean bond length": {"bar": "missed, with an error in a change of 2.7% among films, against a bar of 2% and 22% for predicting no change", "least_change_taken_as_resolved": "4%"}, "mean coordination number": {"bar": "missed, with an error in a change of 13% (15% among films), against a bar of 10% and 69% for predicting no change", "least_change_taken_as_resolved": "17%"}}}, "atoms_in_the_cell": {"O": 62, "Si": 11, "Sn": 14, "Zn": 12}, "density_g_per_cm3": 5.13, "youngs_modulus_gpa": 104.055, "mean_coordination": 4.784, "mean_bond_length_angstrom": 1.923, "formation_energy_ev_per_atom": -2.092, "bulk_modulus_gpa": 92.148, "shear_modulus_gpa": 39.661, "failures": [], "structure_from_the_learned_potential": {"cubic_cell_side_angstrom": 10.685, "positions_angstrom": {"O": [[1.085, 9.499, 9.901], [3.935, 0.122, 9.319], [5.486, 4.917, 3.472], [2.859, 1.555, 5.742], [2.355, 7.317, 0.809], [3.236, 9.848, 4.602], [0.623, 3.079, 6.079], [5.491, 2.699, 1.39], [5.691, 2.167, 9.411], [3.027, 2.328, 0.664], [3.82, 4.657, 10.201], [5.153, 0.124, 6.517], [9.922, 3.254, 1.962], [8.851, 10.177, 3.408], [4.082, 7.365, 2.697], [4.537, 3.157, 7.308], [10.287, 1.416, 7.928], [10.039, 7.336, 8.952], [0.424, 0.512, 1.919], [3.759, 1.948, 3.256], [2.902, 4.043, 5.261], [7.947, 1.357, 2.068], [0.858, 5.014, 10.684], [7.404, 7.92, 9.937], [5.607, 10.243, 3.48], [8.275, 2.632, 10.274], [4.626, 7.899, 9.258], [6.205, 4.769, 8.581], [0.828, 8.871, 5.246], [2.671, 5.02, 2.307], [2.001, 7.326, 8.786], [3.01, 5.352, 7.566], [6.125, 5.993, 0.648], [9.172, 7.861, 4.954], [9.955, 7.364, 1.153], [9.695, 9.544, 7.166], [3.431, 10.538, 1.466], [0.591, 2.298, 10.43], [10.222, 4.005, 8.354], [0.72, 6.276, 6.595], [8.064, 7.008, 7.241], [7.192, 8.043, 2.124], [1.974, 2.732, 8.235], [7.21, 2.582, 7.336], [8.672, 5.279, 10.159], [5.011, 5.383, 6.032], [8.66, 2.545, 4.512], [7.35, 4.237, 5.434], [5.935, 2.271, 4.878], [9.123, 10.41, 9.837], [2.231, 10.072, 7.191], [6.894, 6.614, 4.747], [7.053, 10.095, 8.208], [7.876, 4.896, 2.149], [1.589, 7.221, 3.323], [1.337, 2.659, 3.58], [6.142, 10.436, 0.557], [0.07, 0.76, 4.723], [10.386, 5.267, 3.951], [2.885, 7.722, 6.284], [7.75, 0.667, 5.898], [6.995, 8.946, 5.837]], "Si": [[6.133, 5.172, 4.916], [7.384, 2.421, 5.597], [2.347, 9.203, 5.808], [2.112, 6.699, 7.32], [3.831, 4.421, 6.53], [1.899, 2.734, 5.144], [5.937, 3.21, 8.23], [7.763, 7.527, 5.754], [6.688, 10.329, 6.636], [0.397, 2.798, 7.656], [2.664, 6.671, 2.264]], "Sn": [[9.925, 3.764, 10.511], [8.102, 6.718, 0.773], [8.685, 8.768, 8.706], [9.666, 9.928, 5.237], [5.085, 6.026, 9.666], [9.732, 1.467, 3.129], [4.703, 1.156, 0.21], [4.565, 0.844, 4.707], [7.373, 3.144, 1.299], [0.691, 7.399, 10.426], [7.182, 10.076, 2.28], [2.201, 3.618, 10.047], [0.323, 6.919, 4.762], [2.217, 1.265, 2.204]], "Zn": [[8.723, 4.411, 3.857], [5.916, 9.22, 9.757], [2.974, 9.081, 9.306], [5.818, 6.62, 2.49], [4.015, 9.25, 2.786], [0.805, 4.4, 2.62], [3.423, 1.059, 7.661], [8.412, 1.267, 8.83], [0.525, 10.353, 8.129], [0.061, 0.314, 0.022], [4.23, 3.755, 2.552], [9.181, 5.706, 8.236]]}}, "structure_relaxed_by_dft": {"cubic_cell_side_angstrom": 10.665, "positions_angstrom": {"O": [[1.085, 9.484, 9.889], [3.94, 0.115, 9.301], [5.481, 4.875, 3.469], [2.852, 1.546, 5.725], [2.369, 7.313, 0.803], [3.226, 9.832, 4.581], [0.617, 3.078, 6.064], [5.473, 2.698, 1.381], [5.699, 2.152, 9.4], [3.014, 2.323, 0.665], [3.824, 4.648, 10.17], [5.133, 0.132, 6.515], [9.903, 3.262, 1.958], [8.845, 10.156, 3.399], [4.085, 7.338, 2.707], [4.534, 3.147, 7.299], [10.259, 1.408, 7.913], [10.024, 7.328, 8.938], [0.419, 0.509, 1.915], [3.75, 1.941, 3.247], [2.898, 4.029, 5.245], [7.926, 1.373, 2.08], [0.855, 5.03, 10.653], [7.373, 7.892, 9.914], [5.606, 10.224, 3.478], [8.259, 2.629, 10.258], [4.622, 7.882, 9.197], [6.209, 4.765, 8.561], [0.817, 8.868, 5.23], [2.665, 5.008, 2.293], [1.995, 7.312, 8.771], [2.987, 5.332, 7.55], [6.104, 5.964, 0.657], [9.144, 7.854, 4.937], [9.934, 7.359, 1.151], [9.669, 9.526, 7.158], [3.431, 10.508, 1.456], [0.59, 2.304, 10.414], [10.205, 4.002, 8.34], [0.695, 6.274, 6.587], [8.041, 6.98, 7.222], [7.184, 8.037, 2.122], [1.974, 2.722, 8.219], [7.211, 2.565, 7.33], [8.65, 5.276, 10.139], [5.001, 5.377, 6.026], [8.662, 2.537, 4.518], [7.347, 4.225, 5.441], [5.926, 2.27, 4.875], [9.095, 10.386, 9.841], [2.233, 10.05, 7.177], [6.88, 6.591, 4.721], [7.04, 10.076, 8.199], [7.869, 4.906, 2.151], [1.584, 7.211, 3.314], [1.329, 2.652, 3.563], [6.139, 10.423, 0.556], [0.082, 0.765, 4.715], [10.374, 5.259, 3.959], [2.872, 7.696, 6.257], [7.735, 0.654, 5.884], [6.953, 8.917, 5.833]], "Si": [[6.123, 5.149, 4.911], [7.38, 2.411, 5.594], [2.341, 9.186, 5.79], [2.097, 6.685, 7.304], [3.821, 4.409, 6.517], [1.889, 2.722, 5.127], [5.936, 3.202, 8.221], [7.738, 7.507, 5.737], [6.665, 10.302, 6.628], [0.394, 2.79, 7.64], [2.665, 6.66, 2.26]], "Sn": [[9.903, 3.769, 10.495], [8.082, 6.707, 0.777], [8.667, 8.753, 8.705], [9.639, 9.927, 5.235], [5.089, 6.024, 9.644], [9.724, 1.477, 3.122], [4.694, 1.152, 0.211], [4.558, 0.841, 4.691], [7.35, 3.156, 1.295], [0.696, 7.383, 10.413], [7.175, 10.068, 2.274], [2.197, 3.624, 10.028], [0.314, 6.922, 4.752], [2.214, 1.249, 2.196]], "Zn": [[8.713, 4.41, 3.857], [5.892, 9.22, 9.723], [2.971, 9.059, 9.297], [5.826, 6.602, 2.511], [4.012, 9.221, 2.784], [0.805, 4.403, 2.614], [3.431, 1.05, 7.637], [8.383, 1.267, 8.817], [0.532, 10.328, 8.115], [0.061, 0.322, 0.016], [4.214, 3.749, 2.539], [9.171, 5.696, 8.204]]}}, "run_times": ["melt and quench on the learned potential PET-MAD-S 1.6 (with VASP's single points, to correct its pressure), 6 runs (99 to 101 atoms): 2,324 to 4,136 s each on 16 vCPUs (AMD EPYC, Intel Xeon).", "r²SCAN+rVV10 relaxation in VASP, 6 runs (99 to 101 atoms): 733 to 1,719 s each on 16 vCPUs (AMD EPYC, Intel Xeon).", "r²SCAN response to a field in VASP, 4 runs (101 atoms): 1,784 to 3,133 s each on 16 vCPUs (AMD EPYC).", "r²SCAN+rVV10 force constants in VASP, 4 runs (101 atoms): 1,250 to 2,274 s each on 16 vCPUs (AMD EPYC, Intel Xeon).", "r²SCAN+rVV10 elastic constants in VASP, 6 runs (99 to 101 atoms): 2,160 to 12,291 s each on 16 vCPUs (AMD EPYC).", "HSE06 levels in VASP, 4 runs (101 atoms): 186 to 343 s each on 16 vCPUs (AMD EPYC).", "r²SCAN optical spectrum in VASP, 4 runs (101 atoms): 1,072 to 2,614 s each on 16 vCPUs (AMD EPYC, Intel Xeon)."]}